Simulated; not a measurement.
{"series": "Ni_i in monolayer WSe₂", "what_changes": "the biaxial strain", "about": "These values are gathered from the members' own records, and the series may have further members that aren't given here. A pair of members is compared in the methods that have both. The methods disagree on it if two put it in opposite orders, each by more than any stated margin, and it's otherwise too close to tell if one is within that margin. Signs are counted likewise. A percentage is null where the mean size is within the margin. Agreement between methods doesn't show that they're right.", "quantities": [{"quantity": "the neutral defect's formation energy, with every element from its own phase, in eV", "methods_and_checks": ["Plane-wave DFT, of single defects or pairs in free-standing monolayers, in cells of 72 to 252 sites at Γ, with no spin–orbit coupling. Each charge's lowest shape and spin was searched for, and charged cells are corrected to a lone defect. HSE06, r²SCAN+rVV10 and rev-vdW-DF2 are relaxed on their own lattices. The screened hybrid, whose exact exchange follows the sheet's screening, is a single point on HSE06's structure. X_Y is X on a site of Y, v a vacancy, ad an adatom and i an interstitial. The levels missed their lab check, by about 15% of the gap against 12 that were measured on substrates, and ordered those no better than chance. HSE06's type of doping was right in 24 of 26 cases. No formation energy was checked against a measurement."], "members": [{"member": "-2%", "note": "Its reservoir is a metal that HSE06 suits poorly. At the charge 0 the same atoms were 0.9 eV lower as another defect, in HSE06, which isn't counted.", "HSE06": 3.03, "r²SCAN+rVV10": 2.94, "rev-vdW-DF2": 2.83}, {"member": "0%", "note": "Its reservoir is a metal that HSE06 suits poorly. At the charge 0 the same atoms were 0.4 eV lower as another defect, in HSE06, which isn't counted.", "HSE06": 2.43, "r²SCAN+rVV10": 2.38, "rev-vdW-DF2": 2.29}, {"member": "+2%", "note": "Its reservoir is a metal that HSE06 suits poorly.", "HSE06": 1.88, "r²SCAN+rVV10": 1.87, "rev-vdW-DF2": 1.8}, {"member": "+4%", "note": "Its reservoir is a metal that HSE06 suits poorly.", "HSE06": 1.39, "r²SCAN+rVV10": 1.41, "rev-vdW-DF2": 1.36}], "agreement": {"margin": 0.1, "all methods": {"on_each_member's_sign": {"agree": 4, "disagree": 0}, "on_each_pair's_order": {"agree": 6, "disagree": 0}}, "r²SCAN+rVV10 against HSE06": {"on_each_member's_sign": {"agree": 4, "disagree": 0}, "on_each_pair's_order": {"agree": 6, "disagree": 0}, "mean_difference": -0.0325, "mean_absolute_difference_as_percent_of_the_mean_size": 1.9, "mean_absolute_difference_in_changes_between_members_as_percent_of_their_mean_size": 6.8}, "rev-vdW-DF2 against HSE06": {"on_each_member's_sign": {"agree": 4, "disagree": 0}, "on_each_pair's_order": {"agree": 6, "disagree": 0}, "mean_difference": -0.112, "mean_absolute_difference_as_percent_of_the_mean_size": 5.2, "mean_absolute_difference_in_changes_between_members_as_percent_of_their_mean_size": 10.4}}}, {"quantity": "the (+1/0) level, in eV above the middle of each method's own gap", "methods_and_checks": ["Plane-wave DFT, of single defects or pairs in free-standing monolayers, in cells of 72 to 252 sites at Γ, with no spin–orbit coupling. Each charge's lowest shape and spin was searched for, and charged cells are corrected to a lone defect. HSE06, r²SCAN+rVV10 and rev-vdW-DF2 are relaxed on their own lattices. The screened hybrid, whose exact exchange follows the sheet's screening, is a single point on HSE06's structure. X_Y is X on a site of Y, v a vacancy, ad an adatom and i an interstitial. The levels missed their lab check, by about 15% of the gap against 12 that were measured on substrates, and ordered those no better than chance. HSE06's type of doping was right in 24 of 26 cases. No formation energy was checked against a measurement."], "members": [{"member": "-2%", "note": "Its atoms didn't stay as named."}, {"member": "0%", "note": "No such level was found in or near the gap."}, {"member": "+2%", "note": "HSE06's gap is 1.79 eV.", "HSE06": -0.84, "screened hybrid": -1.03, "r²SCAN+rVV10": -1.03, "rev-vdW-DF2": -1.03}, {"member": "+4%", "note": "HSE06's gap is 1.49 eV.", "HSE06": -1.0, "screened hybrid": -0.97}], "agreement": {"margin": 0.1, "all methods": {"on_each_member's_sign": {"agree": 2, "disagree": 0}, "on_each_pair's_order": {"agree": 0, "disagree": 0, "too_close_to_tell": 1}}, "screened hybrid against HSE06": {"on_each_member's_sign": {"agree": 2, "disagree": 0}, "on_each_pair's_order": {"agree": 0, "disagree": 0, "too_close_to_tell": 1}, "mean_difference": -0.08, "mean_absolute_difference_as_percent_of_the_mean_size": 12.0, "mean_absolute_difference_in_changes_between_members_as_percent_of_their_mean_size": 137.5}}}, {"quantity": "the (0/-1) level, in eV above the middle of each method's own gap", "methods_and_checks": ["Plane-wave DFT, of single defects or pairs in free-standing monolayers, in cells of 72 to 252 sites at Γ, with no spin–orbit coupling. Each charge's lowest shape and spin was searched for, and charged cells are corrected to a lone defect. HSE06, r²SCAN+rVV10 and rev-vdW-DF2 are relaxed on their own lattices. The screened hybrid, whose exact exchange follows the sheet's screening, is a single point on HSE06's structure. X_Y is X on a site of Y, v a vacancy, ad an adatom and i an interstitial. The levels missed their lab check, by about 15% of the gap against 12 that were measured on substrates, and ordered those no better than chance. HSE06's type of doping was right in 24 of 26 cases. No formation energy was checked against a measurement."], "members": [{"member": "-2%", "note": "HSE06's gap is 2.15 eV. At the charge 0 the same atoms were 0.9 eV lower as another defect, in HSE06, which isn't counted.", "HSE06": 1.03, "screened hybrid": 1.0, "r²SCAN+rVV10": 0.95, "rev-vdW-DF2": 0.91}, {"member": "0%", "note": "HSE06's gap is 2.08 eV. At the charge 0 the same atoms were 0.4 eV lower as another defect, in HSE06, which isn't counted.", "HSE06": 1.03, "screened hybrid": 1.02, "r²SCAN+rVV10": 0.97, "rev-vdW-DF2": 0.92}, {"member": "+2%", "note": "HSE06's gap is 1.79 eV. The defect overlaps its images, so this value depends on the cell's size.", "HSE06": 1.04, "screened hybrid": 1.03}, {"member": "+4%", "note": "No such level was found in or near the gap."}], "agreement": {"margin": 0.1, "all methods": {"on_each_member's_sign": {"agree": 3, "disagree": 0}, "on_each_pair's_order": {"agree": 0, "disagree": 0, "too_close_to_tell": 3}}, "screened hybrid against HSE06": {"on_each_member's_sign": {"agree": 3, "disagree": 0}, "on_each_pair's_order": {"agree": 0, "disagree": 0, "too_close_to_tell": 3}, "mean_difference": -0.0167, "mean_absolute_difference_as_percent_of_the_mean_size": 1.6, "mean_absolute_difference_in_changes_between_members_as_percent_of_their_mean_size": null}, "r²SCAN+rVV10 against HSE06": {"on_each_member's_sign": {"agree": 2, "disagree": 0}, "on_each_pair's_order": {"agree": 0, "disagree": 0, "too_close_to_tell": 1}, "mean_difference": -0.07, "mean_absolute_difference_as_percent_of_the_mean_size": 6.8, "mean_absolute_difference_in_changes_between_members_as_percent_of_their_mean_size": null}, "rev-vdW-DF2 against HSE06": {"on_each_member's_sign": {"agree": 2, "disagree": 0}, "on_each_pair's_order": {"agree": 0, "disagree": 0, "too_close_to_tell": 1}, "mean_difference": -0.115, "mean_absolute_difference_as_percent_of_the_mean_size": 11.2, "mean_absolute_difference_in_changes_between_members_as_percent_of_their_mean_size": null}}}]}